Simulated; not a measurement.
{"formula": "CuAu2F12", "space_group": "C2/c", "property": "relaxed structure and formation energy", "method": {"name": "r²SCAN", "program": "our DFT code", "known_error": "On oxides and halides in our tests, it missed measured formation enthalpies by 0.07 eV per atom and volumes by 1% on average. Its competing phases and elements may have used any of our builds. Put on one zero, their energies agreed within 0.13 meV per atom in nine of ten, but about one magnetic run in fifty ended in another state."}, "notes": ["A learned potential took the relaxation's first steps, and DFT finished it. No distortion of lower symmetry was looked for, except any that an order of spins or orbitals brings, so the crystal may be unstable against one.", "The values with spin–orbit coupling rest on a further run, with no atom moved and the spins started along c. All the others leave it out. In our tests on six compounds, our DFT code and VASP differed by 0.01 eV per atom on average in the coupling's effect on the formation energy.", "The hull is built from a list of measured and predicted phases of these elements, in the same method. Most of those were relaxed by a learned potential and then loosely by DFT, which in a few left the potential's cell as it was.", "In our tests the cohesive energies of 22 transition metals missed by 0.4 eV per atom on average, and a compound carries its elements' errors in proportion.", "A label such as F1 counts that element's sites, in the structure's order.", "The formation energy is relative to fcc Cu, fcc Au and F₂ molecules.", "Our list of phases has no other structure of this formula, so none was compared.", "r²SCAN can choose the wrong magnetic order, or give one to a crystal that really has none."], "caution": "Some of these results are doubtful; see the notes after them.", "structure": {"cell": {"a": 10.292, "b": 8.379, "c": 9.807, "beta": 114.7}, "sites": [["Cu", "4e", 0, 0.177, 0.25], ["Au", "8f", 0.2496, -0.0015, 0.6262], ["F", "8f", 0.1289, 0.1576, 0.4859], ["F", "8f", 0.122, -0.0074, 0.7304], ["F", "8f", 0.1333, 0.3432, 0.7385], ["F", "8f", 0.1287, 0.3356, 0.2359], ["F", "8f", 0.1337, 0.1594, 0.9964], ["F", "8f", 0.1291, 0.4947, 0.4734]], "relaxed_in": "r²SCAN", "before_relaxation": {"source": "a guess, made by putting other elements into another crystal's structure, and relaxing or resizing it with learned potentials", "space_group": "C2/c", "cell": {"a": 10.573, "b": 8.423, "c": 9.748, "beta": 117.77}, "sites": [["Cu", "4e", 0, 0.1595, 0.25], ["Au", "8f", 0.2496, 0.0054, 0.6268], ["F", "8f", 0.1199, 0.1626, 0.4763], ["F", "8f", 0.1274, 0.0054, 0.7308], ["F", "8f", 0.1266, 0.3574, 0.7274], ["F", "8f", 0.1314, 0.3219, 0.2374], ["F", "8f", 0.1327, 0.1573, 0.9949], ["F", "8f", 0.1339, 0.4893, 0.4724]]}}, "values": {"formation_energy_eV_per_atom": -1.18, "energy_above_hull_meV_per_atom": 0, "cohesive_energy_eV_per_atom": 2.6, "band_gap_eV": 0.72, "gap_is_direct": false, "least_direct_gap_eV": 0.73, "density_g_per_cm3": 5.93, "volume_Å3_per_atom": 12.81, "magnetic_order": "ferromagnetic", "kind_of_order_is_decided_in_this_method": false, "net_moment_μB_per_formula_unit": 1.0, "formation_energy_with_spin_orbit_eV_per_atom": -1.216, "band_gap_with_spin_orbit_eV": 0.74, "dimensions_of_bonding": 3, "is_polar": false, "nearest_neighbours_Å": {"Au–F": 1.88, "Cu–F": 1.92}, "neighbours": {"Cu": "6 F (2 at 1.92, 2 at 1.96 and 2 at 2.14 Å) [CuF₆ octahedron, uneven bonds, angles 85 to 96°]", "Au": "6 F at 1.88 to 1.98 Å [AuF₆ octahedron]", "F1, F2 and F4": "1 Au at 1.94 to 1.98 Å and 1 Cu at 1.92 to 2.14 Å (Au–F–Cu 131 to 138°)", "F3, F5 and F6": "1 Au at 1.88 to 1.89 Å"}, "shortest_distances_of_other_pairs_Å": {"Cu–Au": 3.58}, "lowest_mixture_of_other_formulas": [{"formula": "AuF5", "space_group": "P2_1/c", "share_of_atoms": 0.6, "formation_energy_eV_per_atom": -0.942, "structure_is_by_analogy": true}, {"formula": "CuF3", "space_group": "R-3c", "share_of_atoms": 0.267, "formation_energy_eV_per_atom": -1.662, "structure_is_from": "our own calculations"}, {"formula": "AuF3", "space_group": "P6_122", "share_of_atoms": 0.133, "formation_energy_eV_per_atom": -1.152, "structure_is_from": "the Materials Project"}], "energy_above_that_mixture_meV_per_atom": -18}, "notes_on_the_results": {"notes": ["Another state ties with parallel spins, which are shown by convention.", "The lowest orders that were compared lie within 1 meV per magnetic atom of each other, so in this method the crystal would order only below about 10 K, if at all, unless other pairs of spins couple more strongly.", "Through its 6 F, Cu shares corners with 6 Au. Through its 6 F, Au shares corners with 3 Cu.", "The AuF₅ in the mixture lies 9 meV per atom below a measured form, which is in space group Pnma (COD 1510145).", "The magnetic order is undecided, since the lowest states are too close to rank with confidence.", "The gap depends on the order: in r²SCAN and on the same k-points, another state, with opposed spins and no net moment, has a gap that is 0.09 eV wider.", "The band gap is indirect, from a point near k = (0.3, 0, 0.3) to the zone-boundary point k = (1, 0, 0). Both edges of the gap belong to the minority spin. The least direct gap within one spin lies at the zone-boundary point k = (1, 0, 0). Here k is in the reciprocal axes of the conventional cell.", "Without a U, the gap in r²SCAN of a compound with moments on an open d shell can be several times too narrow."]}, "run_times": {"relaxation_and_ground_state": ["The learned potential PET-MAD, first guess at the structure, which DFT may not use (30 atoms): 11 s on 4 vCPUs (AMD EPYC).", "Our DFT code, r²SCAN single point, 20 runs: from 7 s (30 atoms, 63 k-points, light settings) to 70 s (60 atoms, 64 k-points, spin-polarised) on 16 vCPUs (AMD EPYC), summing to 9.4 min.", "Our DFT code, r²SCAN relaxation (30 atoms, 63 k-points, spin-polarised, 7 steps): 38 s on 16 vCPUs (AMD EPYC).", "Our DFT code, r²SCAN single point with band energies, 3 runs (30 atoms, spin-polarised): from 17 s (36 k-points, bands at 16 k-points) to 62 s (128 k-points, bands at 107 k-points) on 16 vCPUs (AMD EPYC), summing to 1.9 min.", "Our DFT code, r²SCAN+SOC single point with band energies (30 atoms, 36 k-points, bands at 16 k-points): 46 s on 16 vCPUs (AMD EPYC).", "Together these used 3.4 vCPU-hours."]}}